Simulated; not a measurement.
{"formula": "Ba2Sr3Au2", "space_group": "C2/m", "property": "Mössbauer parameters", "of": {"nucleus": "197Au"}, "method": {"name": "r²SCAN", "program": "dft", "known_error": "Those of linear gold(I) were 11 to 38% too small, and those of square-planar gold(III) up to 1.9 mm/s off, most of all where the measured one is near zero. These runs use the DFT code's usual PAW data, as the ground state did."}, "notes": ["The hyperfine field rests on the calculated magnetic order, leaves out its orbital and dipolar parts, which can be as large, and isn't given as a value. It has hardly been tested at this nucleus, and may be several times off.", "Spin–orbit coupling is left out, which can move the gradients at and beside Au. In our tests it moved some heavy elements' by next to nothing, and Bi's in Bi₂Se₃ by over half.", "The line was fitted to shifts from −1.47 to +2.45 mm/s, so one outside that range may be further off.", "The remaining notes are on the crystal's structure and ground state.", "r²SCAN can give a metal moments that are too large, or that the real one lacks, and can choose the wrong order."], "caution": "The crystal's structure or ground state is in some doubt; see the notes after the results.", "structure": {"cell": {"a": 14.618, "b": 4.353, "c": 10.779, "beta": 119.84}, "sites": [["Ba", "4i", 0.3229, 0, 0.2042], ["Sr", "2a", 0, 0, 0], ["Sr", "4i", 0.1206, 0, 0.424], ["Au", "4i", 0.3321, 0, 0.753]], "relaxed_in": "r²SCAN", "starting_structure": "a calculated one from the Alexandria database"}, "values": {"sites": {"Au": {"isomer_shift_mm_per_s": null, "quadrupole_splitting_mm_per_s": 1.06, "Vzz_1e21_V_per_m2": 9.42, "asymmetry": 0.62, "Vzz_axis": "along b", "contact_hyperfine_field_T": null}}}, "ground_state": {"method": "r²SCAN", "program": "dft", "energy_above_hull_meV_per_atom": null, "magnetic_order": "ferromagnetic", "kind_of_order_is_decided_in_this_method": false}, "notes_on_the_results": {"notes": ["The parameters are for atoms at rest. Velocities are for the γ ray of 77.3 keV. The splitting has the sign of eQVzz, for the ground level's tabulated quadrupole moment Q of +547 mb (Stone, IAEA, INDC(NDS)-0833, 2021).", "At Au the isomer shift comes out as +7.42 mm/s.", "At Au the calculation gives a contact hyperfine field of +50.6 T, counted as positive along the crystal's net spin moment.", "By Löwdin's projections in the DFT code, Au's d orbitals hold 9.69 electrons, and dxy + dx²−y² − (dxz + dyz)/2 − dz² is 0.00, with z along the axis of Vzz. These counts move charge from anions to cations, so they compare only between sites with like neighbours, and to about 0.03 electron. A positive imbalance makes Vzz more positive, but uneven p orbitals, which aren't counted, often outweigh it.", "The isomer shift is against a source in Pt, from the density at the nucleus by a straight line that is fitted to the measured shifts of 12 sites. It misses those by nearly a fifth of their range, so the shift isn't given as a value.", "The remaining notes are on the crystal's structure and ground state.", "The magnetic order is undecided, since no order with opposed spins was tried.", "We don't give the energy above the hull, which is in doubt."]}, "run_times": {"this_property": ["r²SCAN single point with electric field gradients (7 atoms, 1,440 k-points, spin-polarised): 3.2 min on 16 vCPUs (Intel Xeon).", "r²SCAN single point with electric field gradients on a coarser k-mesh as a check (7 atoms, 735 k-points, spin-polarised): 4.1 min on 16 vCPUs (Intel Xeon).", "r²SCAN single point, 2 runs (7 atoms, 300 k-points, spin-polarised): 76 s to 2.8 min each on 16 vCPUs (AMD EPYC).", "Together these used 3.1 vCPU-hours."]}}